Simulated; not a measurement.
{"material": "amorphous SiO₂/largely crystalline HfO₂ with an oxide layer of 75% Tc and 25% Nb", "family": "dipole layers between amorphous silica and largely crystalline hafnia", "design": {"dopant": "Nb", "codopant": "Tc", "share": 75}, "added_cations_1e14_per_cm2": {"Nb": 1.81, "Tc": 5.44}, "method": "Learned potentials made this structure. NEP89 quenched the two films, and PET-MAD relaxed them, and then, with every mass set to 25 u, melted the middle of the stack at 5000 K, held it at 3200 K for 4.5 ps, cooled it to 1400 K in 9 ps and then to 100 K, and relaxed it. r²SCAN at 500 eV (PAW, Γ point, dipole correction) then relaxed it for up to 12 steps, towards 0.12 eV/Å. Atoms tagged 0 stayed where the potentials put them, and those tagged 2 moved as one body. The undoped stacks' and crystalline oxides' values were calculated beforehand in the DFT code, with the same PAW files. A threshold shift is the vacuum step of a blank, which is the same stack with a layer of HfO₂, less this stack's. In trials with Tc alone, no chain of bonds joined the silica to the hafnia in 8 of 11 cells. The shift of such a cell is that of two separate faces with the oxide between them, and not of a bonded gate stack.", "check_against_measurements": "This method missed its check: for six elements, differences between mean shifts were 0.32 V off, where 0.25 was allowed and predicting no change gives 0.44. That supports a large change's direction, and not its size. The other quantities are unchecked. No measured shift was compared for Nb. No measured shift was compared for Tc.", "limits": "There is no silicon channel, gate metal or fixed charge, and the layer was put at the interface by hand. The potentials have no explicit long-range electrostatics. PET-MAD's energies favour large dipoles more than r²SCAN's do, so it probably exaggerates differences between layers. The slab's free faces can set its gap. The melt's height is fixed by an assumed volume for each oxide, which the added thickness mostly repeats.", "note": "This is one small glass. Its step scatters from glass to glass by 0.6 to 1.2 V, depending on the layer, so only the mean of many is a prediction. A state's shares are as the DFT code divides it among the atoms, and another division would give other shares.", "zero_of_the_shifts": "The blank only adds HfO₂ to HfO₂, which should shift nothing, yet its vacuum step lies 0.26 ± 0.05 V from that of the stack with no layer, for an unknown cause. So the zero of these shifts is unsure by about that much, and those from the blank were mostly more negative than the measured ones.", "left_out_of_the_mean_because": "the gap was under 0.2 eV", "r2SCAN": {"vacuum_step_hafnia_less_silica_eV": -2.733, "slab_gap_eV": 0.081, "highest_filled_state_shares": {"Si": 0.05, "O": 0.95, "Hf": 0.0, "Nb": 0.0, "Tc": 0.0}, "lowest_empty_state_shares": {"Si": 0.02, "O": 0.48, "Hf": 0.0, "Nb": 0.0, "Tc": 0.49}, "threshold_shift_V": 0.801, "largest_force_left_eV_per_angstrom": 0.166, "dopants": {"Nb": {"effective_coordination_number": 3.53, "oxygen_bond_angstrom": 1.853, "share_of_its_oxygens_on_Si": 0.38, "share_of_its_oxygens_on_Hf": 0.25}, "Tc": {"effective_coordination_number": 3.83, "oxygen_bond_angstrom": 1.709, "share_of_its_oxygens_on_Si": 0.17, "share_of_its_oxygens_on_Hf": 0.21}}, "Si_O_Si_bridges": 45, "oxygens_on_one_Si": 7, "O_O_bonds": 0}, "structure_from_the_learned_potentials": {"cell_angstrom": [10.5, 10.5, 32.0], "elements": "Si O O O O Si Si O O O Si O Si O O Si Si O Si Si O O O O O O O Si O O Si O O O O O O O Si O Si Si O O Si O Si O O O O Si O O O O Si O O O Si O O Si O O Si O O Si Si Si O Hf Hf O O O O O O O O Hf O Hf O O O O O Hf O Hf O Hf O O O O O Hf Hf O O Hf Hf O O O O O Hf Hf O O O O Hf Hf O O O O Hf Hf O O O O Hf Hf O O Hf Hf O Hf Hf O O O Hf O Nb O Tc O O Tc O O O O O O O O O O Tc Nb O O O O O O Tc O Tc O O O Tc O O O", "tags": "0000010110110111001010101011001011000011011001010110110111100001101001002212221211111122212121211221211122121112221111221221121112222221122122111111111111111111111111111111111111", "positions_angstrom": [[2.89, 8.423, 5.931], [7.888, 6.806, 6.279], [8.286, 2.009, 7.257], [9.665, 8.575, 5.783], [4.387, 8.602, 5.355], [8.863, 2.622, 11.587], [6.776, 9.222, 8.812], [4.152, 3.695, 9.866], [0.498, 4.045, 14.001], [8.072, 8.752, 7.948], [1.348, 8.875, 11.021], [9.845, 5.328, 10.94], [1.938, 3.24, 6.998], [7.111, 10.475, 9.748], [0.408, 7.569, 10.868], [8.608, 4.998, 9.943], [1.843, 8.073, 8.472], [3.144, 2.26, 6.518], [8.63, 7.514, 13.441], [1.388, 6.0, 6.472], [5.791, 1.962, 10.714], [4.971, 0.527, 5.766], [2.041, 8.867, 12.522], [1.742, 9.541, 5.573], [7.993, 1.288, 11.858], [8.966, 5.626, 8.467], [7.238, 5.658, 10.514], [9.424, 4.429, 14.028], [0.643, 9.047, 7.931], [0.4, 2.81, 6.694], [0.644, 1.297, 10.197], [2.182, 4.626, 6.235], [1.83, 7.574, 15.183], [2.067, 1.058, 19.586], [7.006, 9.18, 5.52], [5.868, 2.868, 6.21], [1.496, 6.551, 8.004], [10.315, 5.756, 6.175], [0.807, 5.991, 11.086], [8.444, 3.404, 10.225], [8.16, 8.385, 6.354], [6.685, 0.7, 11.134], [6.02, 10.135, 12.192], [10.125, 0.452, 6.303], [8.85, 5.644, 6.844], [2.129, 1.883, 10.252], [0.329, 9.528, 6.393], [2.45, 8.512, 9.908], [4.987, 1.571, 8.269], [10.367, 2.14, 11.351], [1.899, 5.203, 10.244], [9.874, 1.693, 7.275], [0.603, 10.248, 10.75], [5.248, 4.07, 16.052], [2.157, 7.042, 5.495], [9.01, 6.005, 13.879], [6.84, 7.108, 11.044], [2.415, 3.586, 11.979], [8.159, 7.654, 11.888], [5.635, 9.435, 7.685], [4.702, 1.822, 6.677], [6.578, 3.609, 8.571], [3.113, 8.473, 7.548], [1.846, 4.482, 13.163], [8.684, 3.554, 12.903], [1.97, 3.516, 8.583], [2.518, 3.58, 10.176], [10.328, 1.296, 8.76], [8.047, 4.34, 6.38], [5.357, 2.755, 9.363], [7.188, 3.207, 7.102], [5.518, 9.542, 6.072], [3.489, 2.12, 24.817], [10.489, 0.649, 26.21], [1.815, 7.445, 21.338], [6.985, 2.119, 24.822], [5.234, 4.607, 26.587], [5.24, 7.048, 26.638], [5.193, 8.762, 22.985], [5.241, 9.856, 26.583], [8.692, 2.764, 18.222], [6.935, 5.221, 18.277], [6.915, 6.287, 20.991], [1.542, 2.426, 21.041], [3.465, 8.872, 20.973], [10.47, 4.993, 22.532], [10.486, 4.647, 24.63], [10.483, 7.37, 24.825], [10.494, 9.898, 24.626], [10.351, 3.659, 21.016], [1.742, 9.853, 26.581], [5.199, 7.47, 21.3], [3.486, 4.648, 24.631], [3.479, 4.8, 22.488], [10.487, 2.122, 24.824], [6.939, 4.912, 22.538], [1.715, 8.765, 22.99], [3.487, 7.368, 24.827], [8.735, 4.607, 26.585], [0.62, 9.182, 20.712], [6.991, 7.366, 24.818], [5.408, 2.357, 21.129], [0.032, 10.238, 22.445], [1.766, 6.0, 22.793], [1.741, 1.795, 26.633], [3.49, 0.649, 26.208], [3.458, 10.068, 22.578], [8.733, 7.051, 26.645], [7.098, 1.092, 20.948], [5.282, 3.476, 22.941], [8.696, 3.517, 23.01], [3.493, 9.893, 24.626], [6.987, 5.9, 26.214], [8.735, 3.237, 25.112], [6.936, 8.785, 21.105], [5.066, 0.773, 22.357], [5.201, 6.011, 22.787], [8.85, 4.013, 15.517], [6.986, 0.651, 26.212], [8.737, 8.487, 25.11], [1.324, 10.223, 14.896], [1.735, 4.603, 26.586], [8.741, 9.86, 26.578], [1.894, 0.846, 22.4], [8.59, 7.429, 21.251], [1.736, 8.484, 25.109], [3.009, 5.699, 17.228], [1.746, 4.503, 19.363], [3.518, 3.244, 21.062], [5.235, 1.8, 26.64], [5.236, 3.239, 25.112], [5.24, 8.485, 25.111], [1.731, 7.045, 26.639], [6.988, 9.896, 24.629], [10.482, 5.899, 26.215], [6.984, 10.202, 22.458], [1.681, 3.508, 22.903], [1.738, 3.237, 25.11], [3.484, 5.898, 26.217], [8.931, 8.796, 22.774], [8.735, 1.8, 26.639], [6.988, 4.644, 24.63], [8.709, 2.295, 21.397], [3.501, 6.262, 21.0], [5.748, 8.655, 13.378], [4.648, 1.129, 16.472], [6.936, 6.894, 18.374], [8.672, 6.034, 22.765], [8.737, 0.807, 22.839], [1.721, 5.848, 18.296], [6.394, 8.013, 9.804], [10.469, 6.566, 21.092], [4.907, 1.591, 19.226], [6.933, 7.457, 16.804], [7.436, 8.25, 14.262], [10.293, 1.692, 16.265], [0.295, 5.78, 17.406], [3.534, 9.703, 18.173], [5.664, 4.15, 13.375], [1.839, 7.474, 19.135], [4.848, 0.375, 17.949], [1.68, 9.789, 19.103], [2.998, 4.649, 14.327], [7.588, 1.487, 16.049], [8.443, 7.466, 19.132], [10.332, 1.171, 20.97], [10.0, 8.409, 13.72], [5.596, 7.217, 12.108], [8.846, 2.478, 16.553], [5.224, 6.485, 14.724], [4.798, 4.839, 14.63], [4.352, 9.042, 14.312], [1.356, 5.964, 12.635], [5.45, 7.464, 19.144], [1.236, 8.743, 14.161], [0.592, 9.841, 17.792], [6.305, 10.053, 17.934], [7.012, 3.594, 20.98]]}, "structure_after_r2SCAN": {"cell_angstrom": [10.5, 10.5, 32.0], "elements": "Si O O O O Si Si O O O Si O Si O O Si Si O Si Si O O O O O O O Si O O Si O O O O O O O Si O Si Si O O Si O Si O O O O Si O O O O Si O O O Si O O Si O O Si O O Si Si Si O Hf Hf O O O O O O O O Hf O Hf O O O O O Hf O Hf O Hf O O O O O Hf Hf O O Hf Hf O O O O O Hf Hf O O O O Hf Hf O O O O Hf Hf O O O O Hf Hf O O Hf Hf O Hf Hf O O O Hf O Nb O Tc O O Tc O O O O O O O O O O Tc Nb O O O O O O Tc O Tc O O O Tc O O O", "tags": "0000010110110111001010101011001011000011011001010110110111100001101001002212221211111122212121211221211122121112221111221221121112222221122122111111111111111111111111111111111111", "positions_angstrom": [[2.89, 8.423, 5.931], [7.888, 6.806, 6.279], [8.286, 2.009, 7.257], [9.665, 8.575, 5.783], [4.387, 8.602, 5.355], [8.849, 2.622, 11.598], [6.776, 9.222, 8.812], [4.151, 3.689, 9.866], [0.48, 4.005, 13.968], [8.072, 8.752, 7.948], [1.3, 8.881, 10.972], [9.815, 5.332, 10.949], [1.938, 3.24, 6.998], [7.118, 10.474, 9.748], [0.371, 7.572, 10.872], [8.587, 4.998, 9.935], [1.843, 8.073, 8.472], [3.144, 2.26, 6.518], [8.572, 7.463, 13.482], [1.388, 6.0, 6.472], [5.791, 1.958, 10.712], [4.971, 0.527, 5.766], [2.01, 8.859, 12.495], [1.742, 9.541, 5.573], [7.989, 1.284, 11.862], [8.966, 5.626, 8.467], [7.212, 5.644, 10.505], [9.413, 4.391, 14.057], [0.643, 9.047, 7.931], [0.4, 2.81, 6.694], [0.632, 1.317, 10.193], [2.182, 4.626, 6.235], [1.914, 7.694, 15.141], [2.242, 0.648, 19.144], [7.006, 9.18, 5.52], [5.868, 2.868, 6.21], [1.496, 6.551, 8.004], [10.315, 5.756, 6.175], [0.778, 5.989, 11.072], [8.436, 3.406, 10.239], [8.16, 8.385, 6.354], [6.684, 0.692, 11.129], [6.031, 10.121, 12.182], [10.125, 0.452, 6.303], [8.85, 5.644, 6.844], [2.121, 1.883, 10.26], [0.329, 9.528, 6.393], [2.437, 8.504, 9.916], [4.987, 1.571, 8.269], [10.36, 2.155, 11.361], [1.885, 5.213, 10.247], [9.874, 1.693, 7.275], [0.58, 10.266, 10.757], [5.5, 3.996, 15.595], [2.157, 7.042, 5.495], [8.976, 5.966, 13.952], [6.814, 7.094, 11.036], [2.406, 3.597, 11.961], [8.127, 7.597, 11.928], [5.635, 9.435, 7.685], [4.702, 1.822, 6.677], [6.578, 3.609, 8.571], [3.113, 8.473, 7.548], [1.812, 4.478, 13.135], [8.646, 3.537, 12.935], [1.97, 3.516, 8.583], [2.517, 3.581, 10.164], [10.328, 1.296, 8.76], [8.047, 4.34, 6.38], [5.359, 2.753, 9.358], [7.188, 3.207, 7.102], [5.518, 9.542, 6.072], [3.62, 1.722, 24.282], [10.619, 0.252, 25.675], [1.937, 7.048, 20.818], [7.115, 1.722, 24.287], [5.364, 4.209, 26.052], [5.37, 6.651, 26.103], [5.317, 8.366, 22.442], [5.371, 9.459, 26.048], [8.901, 2.474, 18.315], [7.063, 4.598, 17.995], [7.053, 5.895, 20.474], [1.689, 1.984, 20.598], [3.591, 8.475, 20.435], [10.603, 4.589, 22.001], [10.616, 4.25, 24.095], [10.614, 6.973, 24.29], [10.624, 9.501, 24.091], [10.57, 3.275, 20.487], [1.872, 9.456, 26.046], [5.326, 7.073, 20.759], [3.616, 4.251, 24.097], [3.612, 4.406, 21.95], [10.617, 1.725, 24.289], [7.066, 4.505, 22.007], [1.862, 8.348, 22.462], [3.617, 6.971, 24.292], [8.865, 4.21, 26.051], [0.696, 8.777, 20.224], [7.121, 6.969, 24.284], [5.515, 1.953, 20.582], [0.131, 9.851, 21.934], [1.905, 5.596, 22.262], [1.871, 1.398, 26.099], [3.62, 0.252, 25.674], [3.586, 9.654, 22.049], [8.863, 6.654, 26.11], [7.21, 0.709, 20.399], [5.395, 3.075, 22.407], [8.837, 3.116, 22.431], [3.623, 9.496, 24.092], [7.118, 5.503, 25.679], [8.866, 2.84, 24.577], [7.08, 8.395, 20.57], [5.175, 0.377, 21.811], [5.323, 5.62, 22.245], [8.914, 3.899, 15.58], [7.116, 0.254, 25.678], [8.867, 8.089, 24.575], [1.265, 10.267, 14.772], [1.865, 4.206, 26.051], [8.871, 9.462, 26.043], [2.006, 0.43, 21.943], [8.734, 7.031, 20.753], [1.866, 8.087, 24.575], [3.495, 5.583, 16.824], [1.88, 4.284, 18.637], [3.625, 2.866, 20.512], [5.365, 1.403, 26.105], [5.366, 2.842, 24.577], [5.37, 8.088, 24.576], [1.861, 6.648, 26.105], [7.118, 9.499, 24.094], [10.612, 5.502, 25.68], [7.104, 9.822, 21.912], [1.832, 3.104, 22.408], [1.868, 2.84, 24.575], [3.614, 5.501, 25.682], [9.049, 8.4, 22.272], [8.865, 1.402, 26.104], [7.118, 4.247, 24.096], [8.839, 1.923, 20.768], [3.621, 5.868, 20.451], [5.725, 8.645, 13.364], [4.625, 0.961, 15.955], [7.1, 6.279, 17.948], [8.801, 5.637, 22.246], [8.846, 0.418, 22.259], [2.024, 5.643, 17.636], [6.406, 8.015, 9.804], [10.604, 6.161, 20.578], [5.022, 1.089, 18.703], [7.178, 6.658, 16.331], [7.423, 8.265, 14.287], [10.575, 1.76, 16.279], [0.766, 5.598, 16.522], [3.499, 9.394, 17.522], [5.461, 4.439, 12.929], [1.937, 7.192, 18.59], [4.85, 0.018, 17.312], [1.715, 9.438, 18.607], [2.975, 4.65, 14.296], [7.932, 1.277, 16.031], [8.607, 6.942, 18.632], [10.472, 0.772, 20.451], [9.991, 8.363, 13.733], [5.552, 7.232, 12.07], [9.06, 2.369, 16.604], [5.15, 6.569, 14.595], [4.791, 4.913, 14.382], [4.32, 9.093, 14.26], [1.312, 5.966, 12.634], [5.622, 7.001, 18.603], [1.204, 8.762, 14.093], [0.538, 9.614, 17.39], [6.252, 9.622, 17.124], [7.092, 3.207, 20.452]]}, "run_times": ["melt and quench of 2 cells with the learned potential PET-MAD, 64 runs (178 atoms): 2,289 to 5,426 s each on 4 vCPUs (AMD EPYC, Intel Xeon).", "r²SCAN relaxation, 127 runs (178 atoms): 216 to 880 s each on 16 vCPUs (AMD EPYC, Intel Xeon).", "HSE06 single point, 4 runs (178 atoms): 954 to 1,669 s each on 16 vCPUs (AMD EPYC, Intel Xeon)."]}